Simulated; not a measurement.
{"formula": "Co3Sb5As", "space_group": "P2/m", "property": "relaxed structure and formation energy", "method": {"name": "r²SCAN", "program": "dft", "known_error": "On compounds other than oxides and halides in our tests, it missed measured formation enthalpies by 0.06 eV per atom and volumes by 1.6% on average. Its competing phases and elements may have used any of our builds. Put on one zero, their energies agreed within 0.13 meV per atom in nine of ten, but about one magnetic run in fifty ended in another state."}, "notes": ["A learned potential took the relaxation's first steps, and DFT finished it. No distortion of lower symmetry was looked for, except any that an order of spins or orbitals brings, so the crystal may be unstable against one.", "The values with spin–orbit coupling rest on a further run, with no atom moved. All the others leave it out.", "The hull is built from a list of measured and predicted phases of these elements, in the same method. Most of those were relaxed by a learned potential and then loosely by DFT, which in a few left the potential's cell as it was.", "In our tests the cohesive energies of 22 transition metals missed by 0.4 eV per atom on average, and a compound carries its elements' errors in proportion.", "The states at the Fermi level are averaged over about 0.1 eV.", "A label such as Co1 counts that element's sites, in the structure's order.", "Our list of phases has no other structure of this formula, so none was compared.", "r²SCAN puts the magnetic metals Cr, Fe and Co too low in energy beside many of their compounds, so one that has been made can seem unstable, most of all where that element is among its competing phases. In our tests, the formation energies of CoSb, Co₂P, Zr₂Co, HfCo₂, FeGe, FeSi and Cr₃Si lay about 0.1 to 0.2 eV per atom above measured ones, but those of Pt's alloys with Cr or Fe (CrPt₃, FePt, FePt₃ and Fe₃Pt) lay about as far below."], "values": {"formation_energy_eV_per_atom": -0.088, "energy_above_hull_meV_per_atom": 67, "cohesive_energy_eV_per_atom": 3.4, "band_gap_eV": 0.0, "states_at_fermi_level_per_eV_per_atom": 0.29, "unenhanced_sommerfeld_coefficient_mJ_per_K2_per_mol_of_atoms": 0.68, "density_g_per_cm3": 8.21, "volume_Å3_per_atom": 19.33, "magnetic_order": "none", "formation_energy_with_spin_orbit_eV_per_atom": -0.086, "band_gap_with_spin_orbit_eV": 0.0, "states_at_fermi_level_with_spin_orbit_per_eV_per_atom": 0.29, "dimensions_of_bonding": 3, "is_polar": false, "nearest_neighbours_Å": {"Co–As": 2.39, "Co–Sb": 2.5}, "neighbours": {"Co1 and Co2": "6 Sb at 2.50 to 2.54 Å [octahedron, angles 83 to 97°]", "Co3": "2 As at 2.39 Å and 4 Sb (2 at 2.52 and 2 at 2.59 Å)", "Co4": "1 As at 2.42 Å and 5 Sb (2 at 2.51, 2 at 2.52 and 1 at 2.59 Å)", "Sb1, Sb2 and Sb3": "3 Co at 2.50 to 2.53 Å and 1 Sb at 2.82 to 2.85 Å", "Sb4": "3 Co (2 at 2.54 and 1 at 2.59 Å) and 1 As at 2.75 Å", "Sb5": "3 Co (1 at 2.54 and 2 at 2.59 Å) and 1 Sb at 2.89 Å", "As": "3 Co (2 at 2.39 and 1 at 2.42 Å) and 1 Sb at 2.75 Å"}, "shortest_distances_of_other_pairs_Å": {"Co–Co": 3.36}, "lowest_mixture_of_other_formulas": [{"formula": "CoSb3", "space_group": "Im-3", "share_of_atoms": 0.593, "formation_energy_eV_per_atom": -0.142, "structure_is_from": "the Materials Project"}, {"formula": "CoSbAs", "space_group": "P2_1/c", "share_of_atoms": 0.333, "formation_energy_eV_per_atom": -0.212, "structure_is_by_analogy": true}, {"formula": "Co", "share_of_atoms": 0.074}], "energy_above_that_mixture_meV_per_atom": 67}, "structure": {"cell": {"a": 6.304, "b": 3.357, "c": 16.445, "beta": 90.64}, "sites": [["Co", "1a", 0, 0, 0], ["Co", "1h", 0.5, 0.5, 0.5], ["Co", "2m", 0.0101, 0, 0.6756], ["Co", "2n", 0.4874, 0.5, 0.831], ["Sb", "2m", 0.3549, 0, 0.933], ["Sb", "2m", 0.3572, 0, 0.265], ["Sb", "2m", 0.3582, 0, 0.6012], ["Sb", "2n", 0.1362, 0.5, 0.1045], ["Sb", "2n", 0.1386, 0.5, 0.4306], ["As", "2n", 0.1402, 0.5, 0.7669]], "relaxed_in": "r²SCAN", "before_relaxation": {"source": "a calculated one from the Alexandria database", "space_group": "P2/m", "cell": {"a": 6.338, "b": 3.388, "c": 16.508, "beta": 90.7}, "sites": [["Co", "1a", 0, 0, 0], ["Co", "1h", 0.5, 0.5, 0.5], ["Co", "2m", 0.0101, 0, 0.6755], ["Co", "2n", 0.4873, 0.5, 0.8308], ["Sb", "2m", 0.3533, 0, 0.9323], ["Sb", "2m", 0.3553, 0, 0.2646], ["Sb", "2m", 0.3561, 0, 0.6005], ["Sb", "2n", 0.138, 0.5, 0.1041], ["Sb", "2n", 0.1398, 0.5, 0.4299], ["As", "2n", 0.1426, 0.5, 0.7664]]}}, "notes_on_the_results": {"notes": ["The formation energy is relative to ferromagnetic fcc Co (lower in r²SCAN than its usual form), rhombohedral Sb and black As (not its usual form).", "No lower state came from starting with parallel or opposed spins."]}, "run_times": {"relaxation_and_ground_state": ["The learned potential PET-OMat, first guess at the structure, which DFT may not use (18 atoms): 8 s on 4 vCPUs (Intel Xeon).", "r²SCAN single point (18 atoms, 30 k-points, spin-polarised): 66 s on 4 vCPUs (Intel Xeon).", "r²SCAN single point, 22 runs: from 11 s (18 atoms, 108 k-points, light settings) to 1.8 min (36 atoms, 60 k-points, spin-polarised, light settings) on 16 vCPUs, summing to 15 min.", "r²SCAN relaxation (18 atoms, 120 k-points, 6 steps): 43 s on 16 vCPUs (Intel Xeon).", "r²SCAN single point with band energies (18 atoms, 140 k-points, bands at 183 k-points): 44 s on 16 vCPUs (Intel Xeon).", "r²SCAN single point with density of states (18 atoms, 70 k-points, 560-point k-mesh for the density of states): 34 s on 16 vCPUs (Intel Xeon).", "r²SCAN+SOC single point with density of states (18 atoms, 70 k-points, 560-point k-mesh for the density of states): 87 s on 16 vCPUs (Intel Xeon).", "Together these used 5.1 vCPU-hours."]}}